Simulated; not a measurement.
{"formula": "BaAu2O4", "space_group": "I4_1/a", "property": "spin–orbit splittings at the band edges", "method": {"name": "r²SCAN with spin–orbit coupling", "program": "dft", "known_error": "In our tests on 11 semiconductors with no atom heavier than tellurium, r²SCAN's split-off energies were typically 5% under the measured ones (in Carrier and Wei, arXiv:cond-mat/0403409), while its gaps are usually too narrow, and its spin splittings have had only one test against measurement (Sakano et al., arXiv:1205.3005)."}, "notes": ["The bands, and so the gap, were made self-consistent with spin–orbit coupling, with no atom moved.", "The crystal has an inversion, which with time reversal keeps every level twofold, so no band's spins are split.", "Coordinates of k are in the reciprocal axes of the conventional cell.", "The remaining notes are on the crystal's structure and ground state.", "In our tests on compounds of Rh, Ir, Pd, Pt or Au with oxygen or a halogen, the gap in r²SCAN was typically 30 to 50% narrower than HSE06's, which may itself be too wide."], "values": {"r²SCAN_gap_without_the_coupling_eV": 1.84, "r²SCAN_gap_with_the_coupling_eV": 1.75, "valence_top_at": "Γ", "conduction_bottom_at": "near k = (0, 0, 0.46)", "valence_spin_splitting_meV": 0, "valence_spin_splitting_coefficient_α_eV_Å": 0, "conduction_spin_splitting_meV": 0, "conduction_spin_splitting_coefficient_α_eV_Å": 0}, "structure": {"origin_choice": 2, "cell": {"a": 6.473, "c": 10.268}, "sites": [["Ba", "4a", 0, 0.25, 0.125], ["Au", "8d", 0, 0, 0.5], ["O", "16f", 0.1488, 0.0153, 0.329]], "relaxed_in": "r²SCAN", "starting_structure": "a measured one from the Crystallography Open Database"}, "ground_state": {"method": "r²SCAN", "program": "dft", "energy_above_hull_meV_per_atom": 0, "magnetic_order": "none"}, "notes_on_the_results": {"notes": ["Without the coupling, the valence edge at Γ has three levels within 206 meV. With it, the second pair of levels there lies 116 meV lower than the first, and the third 312 meV lower. The closest fit to one threefold level has a split-off energy of 157 meV, with the reverse of the coupling's sign in p orbitals. That doesn't count as a value, since unrelated levels can fit an energy so far under their spread by chance.", "Without the coupling, the conduction edge isn't a threefold level that lies clear of the other bands, so it gets no split-off energy."]}, "run_times": {"this_property": ["r²SCAN+SOC single point with band energies (14 atoms, 4×4×4 k-mesh, with a search for the band edges): 2.0 min on 16 vCPUs (AMD EPYC)."]}}